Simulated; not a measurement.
{"formula": "Ba3SrO4", "space_group": "Cmmm", "property": "surface energy and band edges", "of": {"face": "(0 1 0)", "terminations": ["Ba2O2, with BaSrO2 at 2.72 Å beneath it as cut", "BaSrO2, with Ba2O2 at 2.72 Å beneath it as cut"]}, "method": {"name": "r²SCAN on a slab, with HSE06 for the band edges that are marked so", "program": "dft", "known_error": "In our tests on ten faces, ionisation energies were on average 0.4 eV off in HSE06 and 0.8 in r²SCAN, and up to 1.1 and 1.7 too low (MgO), and seven faces' affinities 0.3 and 0.4 eV off on average, and up to 0.9 and 1.2; the surface energy is untested."}, "notes": ["The cut breaks 10.1 Ba–O (2.73 to 2.79 Å) and 3.4 Sr–O (2.66 Å) bonds per nm², for the two new faces together.", "The slab's two sides differ, so its energy and stress are their means, and any pair of numbers is in the order of the terminations.", "The slab is bare and stoichiometric. A learned potential (PET-OMat) chose its cut and starting positions, from which r²SCAN relaxed it, with its middle held. A reconstruction may have been missed.", "The remaining notes are on the crystal's structure and ground state.", "The gap in r²SCAN is typically 20 to 30% too narrow, by our tests."], "structure": {"cell": {"a": 7.719, "b": 10.903, "c": 3.853}, "sites": [["Ba", "2a", 0, 0, 0], ["Ba", "4f", 0.25, 0.25, 0.5], ["Sr", "2b", 0.5, 0, 0], ["O", "4h", 0.2595, 0, 0.5], ["O", "4i", 0, 0.2559, 0]], "relaxed_in": "r²SCAN", "starting_structure": "a calculated one from the Alexandria database", "slab": {"atoms": 32, "thickness_A": 21.8, "surface_cell": {"a": 3.85, "b": 7.72, "gamma": 90.0}}}, "values": {"mean_surface_energy_J_per_m2": 0.43, "ionisation_energy_eV": [2.82, 3.46], "electron_affinity_eV": [0.38, 1.02], "ionisation_energy_hse06_eV": [3.41, 4.06], "electron_affinity_hse06_eV": [0.01, 0.67], "mean_tensile_surface_stress_averaged_over_directions_N_per_m": 1.5, "outer_atoms_move_out_from_slab_middle_A": [{"O": -0.22, "Ba": -0.04}, {"O": -0.11, "Sr": -0.13, "Ba": 0.07}]}, "ground_state": {"method": "r²SCAN", "program": "dft", "energy_above_hull_meV_per_atom": 24, "magnetic_order": "none"}, "run_times": {"this_property": ["The learned potential PET-OMat, first guess at the structure, which DFT may not use (8 atoms): 14 s on 4 vCPUs (Intel Xeon).", "The learned potential PET-OMat, screening and relaxations of candidate slabs, 3 runs (at most 128 atoms): from 28 s (1 face) to 2.3 min (13 faces) on 16 vCPUs, summing to 3.7 min.", "r²SCAN relaxation in a fixed cell, 8 runs (cell with vacuum): from 14 s (32 atoms, 9 k-points, 5 steps) to 2.2 min (96 atoms, 6 k-points, 6 steps) on 16 vCPUs, summing to 8.0 min.", "r²SCAN single point, 9 runs: from 6 s (8 atoms, 81 k-points) to 54 s (32 atoms, 18 k-points, cell with vacuum) on 4 vCPUs (AMD EPYC), summing to 4.2 min.", "r²SCAN single point, 7 runs (cell with vacuum): from 14 s (64 atoms, 2 k-points) to 68 s (96 atoms, 6 k-points) on 16 vCPUs, summing to 4.5 min.", "r²SCAN single point with band energies, 4 runs (cell with vacuum): from 33 s (48 atoms, 9 k-points, bands at 13 k-points) to 3.0 min (96 atoms, 6 k-points, bands at 14 k-points) on 16 vCPUs, summing to 7.2 min.", "r²SCAN single point with band energies, 2 runs (8 atoms, 54 k-points, bands at 1 k-point): 7 to 8 s each on 4 vCPUs (AMD EPYC).", "HSE06 single point with band energies (8 atoms, 54 k-points, bands at 1 k-point): 13 s on 16 vCPUs (AMD EPYC).", "HSE06 single point, 2 runs (cell with vacuum): 4.0 min (24 atoms, 8 k-points) and 7.5 min (32 atoms, 4 k-points) on 16 vCPUs (AMD EPYC).", "HSE06 single point, 2 runs (64 atoms, 2 k-points, cell with vacuum): 10 to 11 min each on 32 vCPUs (AMD EPYC).", "Together these used 21 vCPU-hours.", "These runs were for 4 cuts of its faces together."]}}